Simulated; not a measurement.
{"formula": "RbNbBr6", "space_group": "F-43m", "property": "electric field gradients and quadrupole couplings", "method": {"name": "r²SCAN+rVV10", "program": "dft", "known_error": "In our tests on 74 crystals, 83 quadrupole couplings of various elements lay typically 10% from the measured ones, and within 25% four times in five, though small ones can be far off."}, "notes": ["The gradients are for atoms at rest. Vzz is the tensor's principal value of largest size. A coupling is the size of eQVzz/h, for the isotope's tabulated quadrupole moment Q (Stone, IAEA, INDC(NDS)-0833, 2021).", "The remaining notes are on the crystal's structure and ground state.", "The gap of a halide in r²SCAN+rVV10 is typically 25 to 35% too narrow, by our tests."], "caution": "The crystal's structure or ground state is in some doubt; see the notes after the results.", "values": {"sites": {"Rb": {"Vzz_1e21_V_per_m2": 0.0}, "Nb": {"Vzz_1e21_V_per_m2": 0.0}, "Br": {"Vzz_1e21_V_per_m2": 17.7, "asymmetry": 0.34, "Vzz_axis": "along ⟨100⟩ (towards a neighbouring Nb)", "isotope": "79Br", "quadrupole_coupling_size_MHz": 132, "highest_NQR_line_MHz": 67.4}}}, "structure": {"cell": {"a": 10.413}, "sites": [["Rb", "4a", 0, 0, 0], ["Nb", "4c", 0.25, 0.25, 0.25], ["Br", "24g", 0.0073, 0.25, 0.25]], "relaxed_in": "r²SCAN+rVV10", "starting_structure": "a calculated one, made by putting other elements into a structure from the Materials Project or the Crystallography Open Database and relaxing it with the learned potential PET-OMat"}, "ground_state": {"method": "r²SCAN+rVV10", "program": "dft", "energy_above_hull_meV_per_atom": 30, "magnetic_order": "none"}, "notes_on_the_results": {"notes": ["By Löwdin's projections, Br's p orbital along the axis of Vzz holds 1.67 electrons, and the two across it 1.83 each on average. These counts move charge from anions to cations, so they compare only between sites with like neighbours, and to about 0.03 electron. In our tests an imbalance of under 0.2 electron followed the gradient poorly.", "The remaining notes are on the crystal's structure and ground state.", "The crystal lies 30 meV per atom above another structure of this formula, one built by analogy with a form of RbNbCl₆, in space group C2/c."]}, "run_times": {"this_property": ["r²SCAN+rVV10 single point with electric field gradients (8 atoms, 5×5×5 k-mesh): 17 s on 4 vCPUs (Intel Xeon).", "r²SCAN+rVV10 single point (8 atoms, 5×5×5 k-mesh): 25 s on 4 vCPUs (Intel Xeon).", "Together these used 2.8 vCPU-minutes."]}}